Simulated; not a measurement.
{"subject": "Segregation of H as an interstitial to the metastable form of the coincidence interface of IrAl(110) with O-terminated α-quartz SiO2(0001)", "series": ["Guests as interstitials at the metastable form of the coincidence interface of IrAl(110) with O-terminated α-quartz SiO2(0001), in which the guest changes", "H as an interstitial at the interfaces of IrAl (CsCl type), in which the other material or the faces that meet changes"], "method": "Plane-wave PAW r²SCAN, at a cutoff of 570 eV, with no spin–orbit coupling, zero-point energy or entropy. The periodic cell has 228 sites and one guest for every 1.27 nm² of the interface, 8.5 Å from its images. Its size is fixed, and its second interface, whose atoms are held, is 12.9 Å away across the IrAl. The learned potential PET-MAD proposed forms at the interface from 66 starts. r²SCAN relaxed 9 of those forms, mostly the likeliest to be lowest. The perfect crystal, in a cell of 128 sites, was searched likewise. The potential also started the guest on the host's sites, with that atom pushed into a hole or onto the face, and in further holes. Forms that DFT found lower from those are included. Throughout, the perfect crystal included, the guest is an added atom. It may prefer another sort of site, which isn't compared here. A guest beside a vacancy wasn't tried, and a large one may lie lower there. Nor was it tried on the sites of the SiO2 or inside that, where it may lie lower. Relaxations ran to 0.015 eV/Å, looser than the program's default, on 3 k-points with a Gaussian smearing of 0.25 eV. Each energy is a single point on 19 k-points, at a smearing of 0.15 eV, with a search for lower electronic states, extrapolated to no smearing. In those the program solves a few k-points and interpolates to the rest, which isn't its default, and the search's trials take a coarser mesh. The other cells' meshes are about as dense. The other methods are such single points on r²SCAN's lowest structures, scaled to their own volume of IrAl: PBEsol (510 eV, lengths × 0.9984) and RPBE (510 eV, lengths × 1.0128). Neighbours are an element's atoms up to 1.25 times as far as its nearest. A segregation energy is a form's energy less that of the guest's lowest form in the perfect crystal, so a negative one means that the interface binds it. Whether the guest would dissolve or precipitate isn't tested.", "known_errors": "In our tests on 6 cases at interfaces, twice the area moved the lowest segregation energy by 0.04 eV on average (8% of the mean size, and at most 0.11 eV), and the change in the work of separation by 0.07 eV on average (8% of the mean size, and at most 0.18 eV). Harder searches on other potentials found a form over 0.05 eV lower, in the bulk or at the interface, in none of 20 random cases, and on the faces in 4 of 20. None of those tests had a compound wire or SiO2. An added guest in a conducting compound has many forms. Perfect IrAl is barely stable against vacancies, and in r²SCAN slightly unstable. ", "lab_check": "Too few measurements could be compared to pass or fail our segregation energies at interfaces. Against the only one, a loosely measured enthalpy at Al's interface with Al₂O₃, r²SCAN bound the guest too weakly, by 57% of the measured size.", "clean_interface": {"method": "r²SCAN", "surface_cells_of_wire_and_partner": [10, 6], "angle_between_their_shortest_lattice_vectors_deg": 0.0, "wire_strain_percent": 0, "partner_principal_strains_percent": [1.4, -0.6], "wire_thickness_A": 12.9, "partner_thickness_A": 11.5, "wire_atoms_in_a_full_layer": 20, "wire_atoms_added_at_the_interface": 6, "wires_outer_layers": [{"atoms": 6, "spacing_from_the_partners_first_layer_A": 0.52}, {"atoms": 20, "spacing_from_the_partners_first_layer_A": 2.44}], "pairs_across_the_interface": {"Al-O": {"shortest_A": 1.7, "within_2.24_A": {"pairs_per_nm2": 13.4, "mean_A": 1.83}}, "Al-Si": {"shortest_A": 3.05}, "Ir-O": {"shortest_A": 2.27, "within_2.48_A": {"pairs_per_nm2": 0.8, "mean_A": 2.27}}, "Ir-Si": {"shortest_A": 3.68}}, "work_of_separation_J_m2": 6.34, "parted_face": "The faces keep the interface's own arrangement or number of atoms, so they aren't both perfect.", "work_of_adhesion_against_a_perfect_face_J_m2": 5.12, "work_of_parting_one_layer_within_the_wire_J_m2": 3.81, "bonds_that_the_partners_bare_face_formed_A": {"O-O": [1.61, 1.61, 1.61, 1.61, 1.62, 1.62]}, "partner": "Every layer of it has distorted, by 0.19 to 0.88 Å.", "found_by": "learned potentials' searches over translations and the number of the wire's formula units, with the lowest forms relaxed in r²SCAN. The orientation and termination were chosen, and the interface was kept sharp.", "antisites": "The clean interface already has Ir on sites of the crystal's Al (1.3 to 1.4 Å from the plane). Sites here are named by their atoms in the clean cell. So a guest or vacancy in such an atom's place is really on the other sublattice, and its binding includes that antisite's removal, while the other element in its place restores the crystal's order."}, "doubts": ["Some of these results are doubtful; see the notes after them."], "in_the_perfect_crystal": [{"form": "interstitial", "r²SCAN": {"nearest_site_of_the_clean_cell_A": 1.5, "guest_to_neighbours_A": {"Ir": [1.67, 1.67], "Al": [2.14, 2.14, 2.14, 2.14]}, "guest_Voronoi_volume_A3": 7.6, "largest_move_of_the_host_A": 0.17, "guest_Bader_charge_e": -0.31}}], "at_the_interface": [{"form": "interstitial, 0.3 Å from the plane, towards the SiO2", "such_places_per_nm2": 0.79, "r²SCAN": {"nearest_site_of_the_clean_cell_A": 1.75, "guest_to_neighbours_A": {"Ir": [1.57]}, "guest_Voronoi_volume_A3": 16.5, "largest_move_of_the_host_A": 0.22, "guest_Bader_charge_e": -0.05, "segregation_energy_eV": -2.69}}, {"form": "interstitial, 0.3 Å from the plane", "such_places_per_nm2": 0.79, "r²SCAN": {"nearest_site_of_the_clean_cell_A": 1.75, "guest_to_neighbours_A": {"Ir": [1.73, 1.84]}, "guest_Voronoi_volume_A3": 15.1, "largest_move_of_the_host_A": 0.12, "guest_Bader_charge_e": -0.11, "segregation_energy_eV": -2.59}}, {"form": "interstitial, on the plane", "such_places_per_nm2": 0.79, "r²SCAN": {"nearest_site_of_the_clean_cell_A": 1.7, "guest_to_neighbours_A": {"Ir": [1.62], "Al": [2.09]}, "guest_Voronoi_volume_A3": 15.4, "largest_move_of_the_host_A": 0.12, "guest_Bader_charge_e": -0.22, "segregation_energy_eV": -2.47}}, {"form": "interstitial, on the plane", "such_places_per_nm2": 0.79, "r²SCAN": {"nearest_site_of_the_clean_cell_A": 1.73, "guest_to_neighbours_A": {"Ir": [1.62], "Al": [2.02]}, "guest_Voronoi_volume_A3": 15.3, "largest_move_of_the_host_A": 0.11, "guest_Bader_charge_e": -0.24, "segregation_energy_eV": -2.41}}, {"form": "interstitial, on the plane", "such_places_per_nm2": 0.79, "r²SCAN": {"nearest_site_of_the_clean_cell_A": 1.7, "guest_to_neighbours_A": {"Ir": [1.61], "Al": [2.07, 2.36]}, "guest_Voronoi_volume_A3": 15.3, "largest_move_of_the_host_A": 0.17, "guest_Bader_charge_e": -0.2, "segregation_energy_eV": -2.28}}, {"form": "interstitial, on the plane", "such_places_per_nm2": 0.79, "r²SCAN": {"nearest_site_of_the_clean_cell_A": 1.72, "guest_to_neighbours_A": {"Ir": [1.62], "Al": [1.96]}, "guest_Voronoi_volume_A3": 14.8, "largest_move_of_the_host_A": 0.15, "guest_Bader_charge_e": -0.21, "segregation_energy_eV": -2.27}}], "lowest_form": {"segregation_energy_eV": {"r²SCAN": -2.69, "PBEsol": -2.46, "RPBE": -2.35}, "agreement": "The methods agree on the sign. In r²SCAN, PBEsol and RPBE the interface binds the guest. They span 0.34 eV, or 13% of the largest."}, "cohesion": {"method": "The cell is parted between its two materials by 13 Å of vacuum, with a dipole correction, and relaxed. The change in the work of separation is the guest's energy on the faces less that in its lowest form at the interface (Rice and Wang's measure), so a positive one strengthens it and a negative one embrittles it. This is ideal brittle parting, with no plasticity, and it matters only as far as the guest gathers there. r²SCAN relaxed 5 of the potential's forms on the faces. The two materials stay joined at the cell's second interface.", "lab_check": "This sort missed its lab check, of the sign of a guest's effect on adhesion. With the guest in the lowest form that counted on either face, r²SCAN (in some cases r²SCAN+rVV10) had the right sign in 12 of 13 cases where it lowers a measured adhesion, and in 6 of 11 where it raises one (3 of 11 before we found values on oxides' faces unsound, and stopped counting them). With the guest kept on the wire's face those were 9 of 13 and 9 of 11. Most of the measurements are loose, and a bare face can be far more reactive than a real one.", "doubts": ["The bare oxygen-rich face is far more reactive than a real one, and the lowest way of pairing its oxygens wasn't searched for.", "Some of these results are doubtful; see the notes after them."], "with_the_guest_on_the_face_of_the_wire": {"form": "added, 1.3 Å beyond the outermost plane of the face of IrAl", "r²SCAN": {"guest_to_neighbours_A": {"Ir": [1.68], "Al": [1.95]}, "largest_move_of_the_host_A": 0.07, "guest_Bader_charge_e": -0.4, "change_in_work_function_eV": 0.05, "segregation_energy_eV": -2.83}, "change_in_work_of_separation_eV_per_guest": {"r²SCAN": -0.14, "PBEsol": -0.09, "RPBE": -0.14}, "at_this_coverage": {"r²SCAN": {"J_m2": -0.02, "percent_of_the_clean_work": -0.3}}, "agreement": "The methods agree on the sign. In r²SCAN, PBEsol and RPBE it lowers the work of this parting, which may not be the easiest. They span 0.05 eV, or 36% of the largest."}, "with_the_guest_on_the_face_of_the_other_material": "No value is given. That parting may be the easier one.", "notes_on_the_results": {"doubts": ["Relaxed again without the guest, the host of the form on the IrAl ends in another form, 1.84 eV below the clean parted cell in r²SCAN. The guest's energies there count from that host. If it takes that form only once the guest has gone, they're too high by as much.", "In r²SCAN, on the faces, the cell without the guest is magnetic, which may be an artefact.", "The clean IrAl parts more easily within itself, so this isn't where the joint would break, and its own atoms may also gain by staying on the other face.", "So its faces are metastable, and the value of a guest that disturbs them is unsure by up to about 3.0 eV."]}}, "structure": {"about": "The lowest form at the interface, relaxed in r²SCAN, in Å, from the guest outwards. The interface is normal to z.", "cell": [[0.0, 8.467, 0.0], [-14.968, 0.0, 0.0], [-0.596, -0.987, 24.381]], "atoms": "H 0.00 0.00 0.00; Ir 0.02 -0.61 -1.44; Al 0.48 -2.57 0.16; O 1.22 -2.02 1.61; O -2.79 0.13 0.62; Ir -1.41 1.53 -1.98; O 1.34 0.46 2.54; Ir 1.55 1.60 -1.90; O 2.91 -0.24 0.57; Si 2.17 -0.79 1.96; Al -2.83 -0.53 -1.17; Al 2.75 -0.74 -1.26; O -1.53 2.33 1.52; Al -2.83 2.06 0.37; Al 3.19 1.48 0.11; O -1.74 -1.18 2.94; Ir -1.48 -2.71 -1.92; Si -3.02 -0.77 2.00; Al 0.00 3.58 -1.28; Ir 1.54 -2.83 -2.02; Si -0.50 3.46 1.93; O 0.13 4.12 0.53; Si 1.19 1.59 3.69; O 0.65 2.93 2.94; Ir -1.44 -0.59 -3.95; Al 0.05 1.54 -3.99; Ir 1.52 -0.59 -4.00; O -3.66 -2.15 1.51; O 3.33 -1.20 3.01; O 3.70 2.41 1.45; Si -1.29 -2.55 3.71; O -1.24 -3.73 2.61; Al 0.01 -2.72 -3.97; O -3.93 0.24 2.89; Ir -2.90 3.63 -1.61; O 0.14 1.09 4.82; O 0.15 -2.34 4.39; Al -3.66 -3.40 0.31; Ir 4.46 1.41 -1.99; Ir -4.56 1.43 -1.79; Al -2.98 1.51 -3.90; Al 3.15 3.68 -1.83; Al 2.99 1.51 -3.97; O 2.63 1.82 4.38; O -2.44 1.55 4.65; O -3.98 3.55 1.26; Ir -4.45 -2.59 -1.91; Ir 4.48 -2.57 -1.99; Al -2.96 -2.68 -3.94; Ir -1.47 3.65 -4.01; Ir 1.55 3.63 -4.04; Al 3.02 -2.70 -4.05; Si -3.92 1.30 4.10; Si 3.81 -2.61 3.65; Si -1.22 1.27 5.66; O 4.04 -3.66 2.45; Ir -4.47 -0.58 -3.97; Al 0.02 -0.60 -6.04; Ir 4.49 -0.59 -4.06; O -2.33 -3.02 4.87; Si 4.79 3.50 1.88; Al -6.07 -0.77 -1.16; O 2.67 -3.16 4.66; Si 1.26 -2.91 5.42; Al 6.02 -0.55 -1.84; O -4.53 2.72 3.64; Al -6.26 1.46 0.15; Ir -1.47 1.51 -6.09; Ir 1.52 1.51 -6.13; O -6.50 -0.28 0.66; Si -5.22 3.33 2.31; Si 3.77 1.23 5.37; O -1.57 -0.07 6.50; Al 6.05 -2.87 0.03; Al -2.96 -0.59 -6.01; O 6.41 -1.83 1.34; Al 3.00 -0.60 -6.09; Ir -1.46 -2.71 -6.10; O 3.35 -0.20 5.99; O -6.25 2.34 1.60; Ir 1.52 -2.72 -6.13; O 5.72 3.96 0.62; O 5.17 0.99 4.61; Ir -4.45 3.64 -4.00; O 1.42 -1.84 6.61; O 6.59 0.55 2.39; O -4.82 -2.36 4.58; Al 0.03 3.63 -6.07; Ir 4.55 3.65 -4.01; Ir 5.92 3.61 -1.61; O 5.80 2.97 3.04; Al -5.91 3.72 -1.82; O -1.11 2.50 6.70; O 5.18 -2.37 4.46; O -4.91 0.78 5.26; Al -5.95 1.52 -3.93; Si -3.73 -2.86 5.65; Al 6.01 1.51 -4.02; Si 6.32 1.57 3.63; O -6.66 -1.27 3.12; O 0.81 -4.33 6.05; O -5.97 -3.76 2.67; Al -5.94 -2.69 -3.97; Si 2.44 -0.74 7.21; Al -2.94 3.64 -6.06; Si 7.42 -0.73 1.88; Al 6.00 -2.69 -4.00; Ir -4.45 1.53 -6.09; Al 3.01 3.63 -6.09; Si -6.20 -2.64 3.81; Ir 4.51 1.52 -6.13; O -3.60 -1.73 6.80; Ir 7.49 1.51 -1.96; O 1.65 0.50 7.83; Ir -4.45 -2.72 -6.09; O 3.95 2.27 6.60; Si -2.63 -0.69 7.54; Ir 4.52 -2.73 -6.14; Si -0.05 3.57 7.29; Ir 7.48 -2.68 -1.99; Ir -1.47 -0.59 -8.17; Ir 1.53 -0.62 -8.20; Al 0.03 1.52 -8.23; Al -5.93 -0.59 -6.05; Ir 7.52 -0.59 -4.02; Al 6.01 -0.60 -6.07; Si -6.38 1.30 5.71; Al 0.02 -2.72 -8.25; O -7.28 1.80 4.47; O -4.22 -4.22 6.38; O -0.85 -3.67 7.97; Si 6.21 -2.94 5.55; Al -2.97 1.53 -8.22; Al 3.01 1.51 -8.25; O 0.88 2.88 8.40; O -3.61 0.44 8.17; Ir -1.46 3.63 -8.18; O -1.90 -1.44 8.76; Ir 1.53 3.64 -8.22; O 3.32 -1.40 8.38; Al -2.95 -2.70 -8.20; Si 1.04 1.39 9.02; Al 3.03 -2.71 -8.25; Ir 7.47 3.65 -3.97; Al -5.96 3.63 -6.04; Al 6.03 3.63 -6.09; Ir -4.45 -0.60 -8.15; O -7.29 -3.12 4.89; Si 4.81 3.46 7.25; Ir 4.51 -0.59 -8.20; O 5.74 -4.39 6.09; O 6.26 -1.95 6.83; O -6.20 2.51 6.76; O -0.34 0.76 9.50; O -7.09 0.05 6.40; O 3.85 -3.89 7.87; Si -5.23 3.59 7.46; Si -1.48 -2.92 9.24; Ir 7.52 1.51 -6.10; Ir -4.46 3.64 -8.16; Ir 4.52 3.62 -8.21; Ir 7.52 -2.72 -6.10; O -4.35 2.88 8.62; Si 3.52 -2.85 9.07; Si -3.90 1.51 9.31; O 6.02 0.29 8.24; Al -5.95 1.52 -8.20; Al 0.01 -0.59 -10.27; Al 6.02 1.52 -8.23; Si 7.04 -0.72 7.52; Al -5.95 -2.71 -8.22; Ir -1.48 1.55 -10.28; Ir 1.55 1.50 -10.30; Al 6.01 -2.71 -8.23; O 5.75 2.90 8.44; O 1.99 1.47 10.35; O 2.27 -3.35 9.93; Ir -1.46 -2.73 -10.30; Al -2.95 -0.61 -10.33; Ir 1.53 -2.73 -10.33; O -2.66 1.46 10.41; Al 3.02 -0.62 -10.41; O -2.71 -3.75 9.83; O -0.46 -2.74 10.51; O -6.19 -3.77 8.15; Al 0.05 3.60 -10.39; Ir 7.51 -0.60 -8.17; O -6.88 -1.28 8.64; Si 5.96 1.54 9.27; Al -0.93 0.72 11.13; Al -2.98 3.65 -10.25; Ir -4.46 1.51 -10.29; Ir 4.52 1.50 -10.33; Al 3.05 3.62 -10.35; O 4.78 1.29 10.35; Ir -4.45 -2.70 -10.24; O 4.77 -2.67 10.11; Ir 4.51 -2.72 -10.30; Si -6.42 -2.67 9.30; O -5.02 1.06 10.44; O -5.06 -2.51 10.18; Ir 7.52 3.64 -8.18; Al -5.95 -0.59 -10.25; Al 6.03 -0.62 -10.31; Al 2.46 0.44 11.74; Ir 0.78 -1.39 12.10; Al -3.82 -3.50 11.16; Ir -2.00 -1.39 12.11; Ir 1.04 2.71 12.05; Al -5.94 3.62 -10.28; Al -3.65 0.52 11.86; Al 2.37 -3.60 11.67; Al 6.03 3.64 -10.31; Al -0.54 -3.83 11.93; Ir -2.20 2.81 12.11; O -7.63 1.63 10.15; Ir 4.03 -1.53 12.05; Ir 7.52 1.52 -10.26; Ir 7.51 -2.72 -10.28; Al 5.38 0.57 11.89; Ir 4.05 2.89 12.09; Al -6.61 0.69 11.32; Al 5.66 -3.61 11.33; Ir -5.12 -1.47 12.12; O -7.54 -3.12 10.44; Ir -5.02 2.89 12.14; Ir 7.01 -1.35 12.11; Al -6.58 -3.67 11.98; Ir 6.95 2.76 12.12"}, "notes_on_the_results": {"doubts": ["The clean interface is only metastable. ", "In r²SCAN, at the interface, the cell without the guest is magnetic, which may be an artefact."]}, "run_times": ["relaxations with the learned potential PET-MAD, which propose the guest's sites, 4 runs (128 to 228 atoms): 123 to 1,435 s each on 16 vCPUs (AMD EPYC).", "r²SCAN relaxation, 2 runs (128 to 129 atoms): 139 to 160 s each on 8 vCPUs (AMD EPYC, Intel Xeon).", "r²SCAN single point, with a search for lower electronic states, in the DFT code, 4 runs (128 to 229 atoms): 34 to 249 s each on one H200.", "r²SCAN single point, with a search for lower electronic states, in the DFT code (129 atoms): 370 s on 16 vCPUs (AMD EPYC).", "PBEsol stresses of the perfect crystal, for its lattice, in the DFT code (2 atoms): 8 s on 16 vCPUs (AMD EPYC).", "PBEsol single point, with a search for lower electronic states, in the DFT code, 2 runs (128 to 129 atoms): 111 to 143 s each on 16 vCPUs (AMD EPYC).", "RPBE stresses of the perfect crystal, for its lattice, in the DFT code (2 atoms): 8 s on 16 vCPUs (AMD EPYC).", "RPBE single point, with a search for lower electronic states, in the DFT code (129 atoms): 217 s on 16 vCPUs (AMD EPYC).", "RPBE single point, with a search for lower electronic states, in the DFT code, 5 runs (128 to 229 atoms): 27 to 95 s each on one H200.", "r²SCAN relaxation, 6 runs (228 to 229 atoms): 20 to 34 s each on one H200.", "r²SCAN relaxation, 10 runs (228 to 229 atoms): 280 to 606 s each on 16 vCPUs (AMD EPYC).", "r²SCAN single point, with a search for lower electronic states, in the DFT code, 6 runs (229 atoms): 970 to 1,961 s each on 32 vCPUs (AMD EPYC, Intel Xeon).", "PBEsol single point, with a search for lower electronic states, in the DFT code, 4 runs (228 to 229 atoms): 28 to 58 s each on one H200.", "r²SCAN relaxation, 2 runs (228 to 229 atoms): 28 to 33 s each on one H100.", "r²SCAN single point, with a search for lower electronic states, in the DFT code, 2 runs (228 to 229 atoms): 127 to 222 s each on one H100.", "PBEsol single point, with a search for lower electronic states, in the DFT code, 2 runs (228 to 229 atoms): 58 s each on one H100.", "RPBE single point, with a search for lower electronic states, in the DFT code, 2 runs (228 to 229 atoms): 68 to 72 s each on one H100."]}